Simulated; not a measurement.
{"formula": "Ni2Pt", "space_group": "I4_1/amd", "property": "plasma frequency and Fermi velocity", "method": {"name": "r²SCAN", "program": "The DFT code and BoltzTraP2 26.3.1", "known_error": "In our tests on 28 metals, its plasma frequencies missed the measured ones by 13% in the median and were mostly too high, most of all in the magnets Fe and FeSn, at 1.7 and 2.6 times the measured."}, "notes": ["BoltzTraP2 interpolated the bands from 6521 irreducible k-points. The sums over the Fermi surface are at 300 K, without spin–orbit coupling. The plasma frequency is Drude's, unscreened. All electrons are taken to have one mean free path λ, which isn't calculated. Correlations that make electrons heavier are left out.", "These are the figures of the magnetic order that is given, and can change much with that order.", "The remaining notes are on the crystal's structure and ground state.", "r²SCAN can give a metal moments that are too large, or that the real one lacks, and can choose the wrong order."], "values": {"plasma_frequency_eV": 5.59, "rms_fermi_velocity_1e5_m_per_s": 3.47, "resistivity_times_mean_free_path_1e-16_ohm_m2": 7.3, "lowest_plasma_frequency_eV": 5.33, "highest_plasma_frequency_eV": 5.72, "resistivity_times_mean_free_path_along_best_axis_1e-16_ohm_m2": 6.87, "resistivity_times_mean_free_path_along_worst_axis_1e-16_ohm_m2": 8.33, "spin_polarisation_of_current_percent": 15}, "structure": {"origin_choice": 2, "cell": {"a": 3.654, "c": 22.154}, "sites": [["Ni", "8e", 0, 0.25, 0.1251], ["Ni", "8e", 0, 0.25, 0.2939], ["Pt", "8e", 0, 0.25, 0.7945]], "relaxed_in": "r²SCAN", "starting_structure": "a calculated one from the Alexandria database"}, "ground_state": {"method": "r²SCAN", "program": "dft", "energy_above_hull_meV_per_atom": 5, "magnetic_order": "ferromagnetic"}, "notes_on_the_results": {"notes": ["The plasma frequency is 5.72 eV in the ab plane and 5.33 along c, with a root mean square of 5.59.", "The resistivity times λ is 6.87 × 10⁻¹⁶ Ω m² in the ab plane and 8.33 along c, with a harmonic mean of 7.30.", "The mean plasma frequency is 4.24 eV for the majority spin and 3.64 eV for the minority spin, which add in squares. In these sums the two spins have 0.13 and 1.10 states per eV and atom, with root-mean-square velocities of 8.20 and 2.39 × 10⁵ m/s. With one relaxation time, the current's spin polarisation is 15%, in favour of the majority spin."]}, "run_times": {"this_property": ["r²SCAN single point with band energies, 40 runs (12 atoms, 675 k-points, spin-polarised): from 20 s (bands at 326 k-points) to 1.8 min (bands at 320 k-points) on 16 vCPUs, summing to 23 min.", "BoltzTraP2, band interpolation and Boltzmann transport, 5 runs (12 atoms, 30 bands): from 34 s (335 irreducible k-points) to 84 s (2,299 irreducible k-points) on 4 vCPUs (AMD EPYC), summing to 4.0 min.", "BoltzTraP2, band interpolation and Boltzmann transport (12 atoms, 31 bands, 6,521 irreducible k-points): 4.5 min on 32 vCPUs (AMD EPYC).", "Together these used 8.9 vCPU-hours."]}}